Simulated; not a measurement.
{"formula": "La4Zr3O12", "space_group": "P1", "property": "point defect", "of": {"defect": "interstitial Zr"}, "method": {"name": "DD-RSH-CAM supercell at one k-point, with the atoms held where r²SCAN left them after a search in PBEsol, and corrected for its size", "program": "VASP 6.6.1, with our DFT code for the band gap and the permittivities, and pydefect 0.10.1 for the correction"}, "notes": ["Charges from +4 to −2 were calculated, in a supercell of 57 atoms whose images lie 9.5 Å apart. There, at one mean-value k-point, away from Γ, VASP relaxed 20 defect structures with PBEsol, and then, with r²SCAN, the best at each charge that the defect held. A relaxation stops, often at its first step in the second functional, once it is predicted to gain under 4 meV more in the first or 8 meV in the second, and that gain is counted. One that runs out of steps may have up to 50 meV left. The size correction (after Kumagai and Oba) uses a static permittivity of 22 to 30 by axis.", "Where Zr has a partly filled d or f shell, its levels are less sure, since its structures and spins come from semilocal functionals, and a hybrid too can misplace such a shell. Much of the conduction-band bottom lies on La, whose 4f levels r²SCAN misplaces, so the defect's levels are less sure than usual.", "Each charge's spin was chosen at a k-point that splits degenerate levels, and in PBEsol unless another came close there, so a higher one may be the true one. Only its likeliest places were calculated, so a lower one may have been missed. Only the nearest neighbours are listed, so longer bonds may be left out.", "The remaining notes are on the crystal's structure and ground state.", "The gap in r²SCAN is typically 20 to 30% too narrow, by our tests."], "structure": {"cell": {"a": 6.622, "b": 6.635, "c": 6.638, "alpha": 98.03, "beta": 98.81, "gamma": 100.44}, "sites": [["La", "1a", 0, 0, 0], ["La", "1a", 0.0981, 0.2662, 0.5671], ["La", "1a", 0.4024, 0.788, 0.7201], ["La", "1a", 0.5629, 0.0938, 0.2636], ["Zr", "1a", 0.3245, 0.5352, 0.1561], ["Zr", "1a", 0.7177, 0.4068, 0.8758], ["Zr", "1a", 0.8445, 0.7008, 0.4631], ["O", "1a", 0.023, 0.3791, 0.9584], ["O", "1a", 0.1016, 0.9446, 0.6737], ["O", "1a", 0.1052, 0.5824, 0.4159], ["O", "1a", 0.275, 0.2513, 0.2676], ["O", "1a", 0.2855, 0.81, 0.0546], ["O", "1a", 0.3974, 0.4544, 0.8392], ["O", "1a", 0.5244, 0.7588, 0.4076], ["O", "1a", 0.6384, 0.0971, 0.9184], ["O", "1a", 0.663, 0.4872, 0.1846], ["O", "1a", 0.7522, 0.3183, 0.5696], ["O", "1a", 0.7701, 0.6994, 0.7692], ["O", "1a", 0.8801, 0.9529, 0.3097]], "relaxed_in": "r²SCAN", "starting_structure": "a guess, made by putting other elements into another crystal's structure, and relaxing or resizing it with learned potentials"}, "values": {"host_band_gap_eV": 6.57, "stable_charges": [4, 3, 2, 1, 0, -1, -2], "transition_levels": [{"charges": "+4/+3", "above_valence_band_eV": 4.51, "below_conduction_band_eV": 2.06}, {"charges": "+3/+2", "above_valence_band_eV": 4.86, "below_conduction_band_eV": 1.7}, {"charges": "+2/+1", "above_valence_band_eV": 4.95, "below_conduction_band_eV": 1.62}, {"charges": "+1/0", "above_valence_band_eV": 5.51, "below_conduction_band_eV": 1.06}, {"charges": "0/-1", "above_valence_band_eV": 5.68, "below_conduction_band_eV": 0.89}, {"charges": "-1/-2", "above_valence_band_eV": 5.71, "below_conduction_band_eV": 0.85}]}, "ground_state": {"method": "r²SCAN", "program": "our DFT code", "energy_above_hull_meV_per_atom": 65, "magnetic_order": "none"}, "notes_on_the_results": {"notes": ["VASP then ran DD-RSH-CAM on seven of the defect's structures and on the perfect cell, with the atoms held. Those are the states that were stable in r²SCAN or might become so, with any other spin that lay lowest in PBEsol but that neither of the two could hold, and the hybrid hasn't tested any other charge. The valence-band top is the perfect cell's highest level, moved by r²SCAN's step from its k-point to the true top, and the gap of 6.6 eV is DD-RSH-CAM's by our DFT code. DD-RSH-CAM's share of exact exchange falls from 100% at short range to 22% at long range, which is the inverse of the crystal's electronic permittivity, and is half way between at 0.3 Å. Where a band edge is made of d levels whose shell isn't full, DD-RSH-CAM's gap can be far too wide: by 1 to 3 eV in the monoxides from MnO to NiO (Liu et al., 2020, J. Phys.: Condens. Matter 32, 015502). In our tests it is 0.7 eV too wide in TiO₂, whose shell is empty, and in LiCoO₂, whose cobalt has no moment, it is 6.5 eV where HSE06 gives 4.2.", "As the Fermi level rises through the gap, the defect's charge goes from +4 to +3, then +2, then +1, then 0, then −1, then −2. (+4/+3) lies 4.51 eV above the valence-band top and 2.06 eV below the conduction-band bottom. (+3/+2) lies 4.86 eV above the valence-band top and 1.70 eV below the conduction-band bottom. (+2/+1) lies 4.95 eV above the valence-band top and 1.62 eV below the conduction-band bottom. (+1/0) lies 5.51 eV above the valence-band top and 1.06 eV below the conduction-band bottom. (0/−1) lies 5.68 eV above the valence-band top and 0.89 eV below the conduction-band bottom. (−1/−2) lies 5.71 eV above the valence-band top and 0.85 eV below the conduction-band bottom.", "Counting from the valence-band top, the study from r²SCAN's energies, in HSE06's gap of 5.5 eV, has (+4/+3) at 3.63 eV; (+3/+2) at 3.92 eV; (+2/+1) at 3.97 eV; (+1/0) at 4.48 eV; (0/−1) at 4.62 eV; (−1/−2) at 4.80 eV. That puts (+4/+3) 1.84 eV, (+3/+2) 1.55 eV, (+2/+1) 1.50 eV, (+1/0) 0.99 eV, (0/−1) 0.85 eV and (−1/−2) 0.67 eV below HSE06's conduction-band bottom.", "At a charge of +4, it has 6 O at 2.01 to 2.22 Å. At a charge of +3, with one unpaired electron and 64% of the atoms' spin on one Zr, it has 6 O at 2.06 to 2.27 Å. At a charge of +2, with two unpaired electrons and 58% of the atoms' spin on one Zr, it has 6 O at 2.12 to 2.39 Å. At a charge of +1, with three unpaired electrons and 58% of the atoms' spin on one Zr, it has 6 O at 2.14 to 2.42 Å. At a charge of 0, with two unpaired electrons and 52% of the atoms' spin on one Zr, it has 6 O at 2.15 to 2.47 Å.", "The charges +2, 0 and −1 are stable by 0.08 eV at most, which is within this method's error, so they may not all be stable. In the study in r²SCAN, the last electron at a charge of −2 is bound hardly more deeply, if at all, than one that traps itself in the perfect crystal, which gains 0.66 eV with its self-interaction avoided. So it may belong or pass to the host, and that charge may not be stable.", "The remaining notes are on the crystal's structure and ground state.", "Another structure of this formula, one built by analogy with a form of Y₄Zr₃O₁₂, in space group P-1, lies 24 meV per atom below the crystal."], "on_the_method": {"known_error": "This sort of defect wasn't checked systematically, but donors' levels deeper than 0.1 eV were 0.4 eV from measured ones on average, and anion vacancies' 0.2 eV."}}, "run_times": {"this_property": ["Our DFT code, r²SCAN DFPT permittivity and Born charges with their ground state (19 atoms, 36 k-points, further k-points of its own for the field's response): 19 s on 16 vCPUs (AMD EPYC).", "Our DFT code, RPA@r²SCAN dielectric matrix at one q-point with its ground state (19 atoms, 2 k-points, 1,165 empty bands, 150 eV screening cutoff): 27 s on 16 vCPUs (AMD EPYC).", "Our DFT code, DD-RSH-CAM single point (19 atoms, 3×3×3 k-mesh): 2.6 min on 16 vCPUs (AMD EPYC).", "Our DFT code, DD-RSH-CAM's screened stand-in single point with band energies (19 atoms, 3×3×3 k-mesh, bands at 6 k-points): 3.5 min on 16 vCPUs (AMD EPYC).", "Our DFT code, r²SCAN single point (19 atoms, 36 k-points): 22 s on 4 vCPUs (AMD EPYC).", "Our DFT code, HSE06 single point with band energies (19 atoms, 3×3×3 k-mesh, bands at 6 k-points): 2.9 min on 16 vCPUs (AMD EPYC).", "Our DFT code, r²SCAN single point with band energies (19 atoms, 75 k-points, bands at 4 k-points): 12 s on 16 vCPUs (AMD EPYC).", "Our DFT code, r²SCAN DFPT Γ-point phonons, permittivity and Born charges with their ground state (19 atoms, 36 k-points, further k-points of its own for the field's response): 81 s on 16 vCPUs (AMD EPYC).", "pydefect, finite-size charge corrections, 30 runs: 2 to 5 s each on 4 vCPUs, summing to 78 s.", "Its runs, timed or not, include those on the perfect crystal, and the semilocal search for the defect's structures."]}}